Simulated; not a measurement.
{"formula": "Fe2NiRuP2", "space_group": "Pmc2_1", "property": "magnetic moments under pressure", "method": {"name": "r²SCAN, from cells of slightly less and more volume with the shape and atoms relaxed, at 0 K", "program": "dft", "known_error": "In our tests of r²SCAN on three strongly magnetic metals, the net moment's fall with pressure was within 12% of the measured one in two of them, but three times too small in YFe₂, and in 29 crystals whose d ln m/d ln V was 1 or more, another meta-GGA found no magnetic order in half, and typically differed by a factor of two in the rest."}, "notes": ["The remaining notes are on the crystal's structure and ground state.", "r²SCAN puts the magnetic metals Cr, Fe and Co too low in energy beside many of their compounds, so one that has been made can seem unstable, most of all where that element is among its competing phases.", "r²SCAN can give a metal moments that are too large, or that the real one lacks, and can choose the wrong order."], "structure": {"cell": {"a": 3.569, "b": 6.604, "c": 5.783}, "sites": [["Fe", "2a", 0, 0.0739, 0], ["Fe", "2b", 0.5, 0.1815, 0.335], ["Ni", "2a", 0, 0.3194, 0.6068], ["Ru", "2b", 0.5, 0.408, 0.9427], ["P", "2a", 0, 0.3612, 0.2224], ["P", "2b", 0.5, 0.1254, 0.7081]], "relaxed_in": "r²SCAN", "starting_structure": "a calculated one from the Open Quantum Materials Database"}, "values": {"log_moment_slope_with_log_volume": 1.16, "hydrostatic_bulk_modulus_GPa": 217}, "ground_state": {"method": "r²SCAN", "program": "dft", "energy_above_hull_meV_per_atom": 22, "magnetic_order": "ferromagnetic"}, "notes_on_the_results": {"notes": ["With 2% less and more volume (steps of 0.02 in ln V), and the shape and atoms relaxed, in the same magnetic order, the pressure changes by +4.58 and −4.10 GPa, which is a bulk modulus of 217 GPa. Each 1% of volume changes a by 0.28%, b by 0.27% and c by 0.46%.", "The integral of the spin density's size, which is 0.69 μB per atom, changes by −2.15% when squeezed and by +2.50% when stretched, so d ln m/d ln V is 1.16. The net moment changes by −0.068 and +0.081 μB per formula unit."]}, "run_times": {"this_property": ["r²SCAN relaxation in a fixed cell, 8 runs (12 atoms, 660 k-points, spin-polarised): from 44 s to 82 s (both of those: 2 steps) on 16 vCPUs, summing to 8.3 min."]}}